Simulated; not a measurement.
{"formula": "ZnCrN2", "space_group": "Pna2_1", "property": "barrier to an atom's migration", "of": {"atom": "Zn", "mechanism": "vacancy", "path": "the easiest that leads in all three directions"}, "method": {"name": "r²SCAN in a supercell, on paths from nudged elastic bands in the learned potential PET-OMat", "program": "The DFT code, with UPET 0.3.1 and ASE 3.30 for the paths", "known_error": "For vacancies in eight pure metals in our tests, plain r²SCAN missed measured barriers by 0.12 eV on average."}, "notes": ["The barrier is the least energy, above the lowest form of one isolated vacancy, at which the hops that were found join into one network in three directions. The energy to make the vacancy, its binding to other defects, and zero-point motion are left out.", "The supercell has 64 atoms and repeats every 9.9 Å, with the crystal's lattice held. The vacancy is neutral, since the crystal comes out as a metal. If the real one has a gap, its vacancy may be charged, and have another barrier.", "The potential's own figures and the size corrections come from structures that the learned potential PET-OMat relaxed and DFT didn't. The potential was trained on PBE.", "Only hops between Zn's own sites were tried, though in an alloy a path through another element's may be lower.", "Each energy has its own size correction, for the strain between the defect and its periodic copies, which the potential finds in a cell of 256 atoms.", "The search follows a limited number of forms and hops, and can miss a lower path.", "Fixed settings of the search for hops, unless a run says otherwise: BFGS relaxes the defect's forms to 0.015 eV/Å or for 150 steps, whichever comes first. Each hop is first relaxed halfway along, in up to 5 of the roomiest ways past the atoms in between. Only hops that may bear on a barrier, and a few more, get a band, by one of those ways. Another way gets one only if its middle lies below that band's top, so a lower way can be missed. A band starts with 5 to 9 images between its ends, and has springs of 1 eV/Å² and the improved tangent. FIRE moves it to 0.3 eV/Å or for 25 steps, and then, with its top image climbing and looser limits for the others, to 0.04 eV/Å or for 80 steps. A band that passes a resting place is split there. A top image that hasn't settled is then moved on its own, by BFGS. A hop is given up if its ends relax to other places, if over 0.12 eV/Å is left on its top image, or if an atom jumps over 2.2 Å between images. In a larger cell BFGS relaxes each form and saddle to 0.01 eV/Å or for 110 steps, with a saddle kept from moving along its unstable mode, or along its band if none is found. It counts as lost there if its fastest atom's distance to one of its 4 nearest neighbours changes by over 0.3 Å. Any band still running 120 minutes into the search is stopped, and so is any relaxation at 180 minutes.", "Fixed settings of the denser bands in PET-OMat: up to 12 hops that still have no saddle, and may decide the easiest path or the barrier that was asked for, get such bands from two starts, and keep the lower. Those have 7 to 35 images between their ends, whatever number the run has set, and springs of 5 eV/Å². FIRE moves them whole for up to 250 steps, and only then do their top images climb, by BFGS. They are given up 220 minutes into the search, and in this potential the search's other two limits on time are 180 minutes longer than usual.", "Fixed settings of DFT's correction of a hop: it takes up to 10 quasi-Newton steps, which start from the potential's force constants and move no atom over 0.2 Å. They end once the next is predicted to change the energy by under 0.02 eV, or 0.06 after the last that is allowed, and that change is added. A saddle whose first forces reach 0.15 eV/Å (rms) is also tested by a step off it, if any step is left.", "The remaining notes are on the crystal's structure and ground state.", "r²SCAN can give a metal moments that are too large, or that the real one lacks, and can choose the wrong order."], "caution": "Some of these results are doubtful; see the notes after them.", "structure": {"cell": {"a": 5.511, "b": 6.328, "c": 5.162}, "sites": [["Zn", "4a", 0.0891, 0.122, 0], ["Cr", "4a", 0.076, 0.6268, 0.0025], ["N", "4a", 0.0667, 0.612, 0.641], ["N", "4a", 0.1007, 0.1394, 0.6058]], "relaxed_in": "r²SCAN", "starting_structure": "a calculated one from the Materials Project"}, "values": {"barrier_in_all_three_directions_eV": 1.07, "hops_calculated_in_DFT": [{"between": "two Zn sites", "length_Å": 3.2, "direction": "along ⟨210⟩", "saddle_above_the_lowest_form_eV": 0.96}, {"between": "two Zn sites", "length_Å": 3.16, "saddle_above_the_lowest_form_eV": 1.07}], "neighbours_of_the_moving_atom": {"at_the_limiting_saddle": "2 N at 1.81 to 1.87 Å, 1 more N at 2.59 Å and 4 Cr at 2.68 to 3.11 Å", "nearest_other_atom_there": "N at 2.70 Å", "nearest_N_there_had_they_not_moved": "1.57 to 1.77 Å", "nearest_N_when_it_is_on_its_lattice_site": "4 at 2.03 Å"}, "size_correction_in_the_barrier_eV": -0.01, "by_the_learned_potential_alone": {"barrier_in_all_three_directions_eV": 0.97, "energies_along_the_limiting_hop_without_size_correction_eV": [0.0, 0.25, 0.57, 0.98, 0.8, 0.31, 0.0], "limiting_hop_bows_by_Å": 0.3}}, "ground_state": {"method": "r²SCAN", "program": "dft", "energy_above_hull_meV_per_atom": 57, "magnetic_order": "ferromagnetic"}, "notes_on_the_results": {"notes": ["The supercell's net moment is 30.0 μB with the vacancy at rest, and 30.0 at the saddle. Each was started from one pattern of spins, and other states of the spins or orbitals, which weren't searched, could shift the barrier.", "On the potential's vacancy and saddle, r²SCAN found forces of 0.15 eV/Å (rms). Relaxing them in r²SCAN moved atoms by up to 0.10 Å. That took 1 step for the vacancy and 1 step for the saddle.", "Of 4 candidate hops, the potential has a finished band for 2. Those with no finished band include one of 4.45 Å, whose roughly relaxed middle lies at 2.71 eV.", "The easiest path, which crosses the crystal along a, takes 0.96 eV, by a calculation that rests partly on structures which only the potential relaxed.", "To the potential this lattice is squeezed, with a mean pressure of 3.8 GPa, which can shift its own values. PET-OMat takes no spins as input, and learned mostly from parallel ones.", "In the supercell the potential has 0.89 eV for the saddle that limits its own easiest path, and on the same structures, with no atom moved, a second potential, MACE-MPA-0, has 0.71 eV.", "The remaining notes are on the crystal's structure and ground state.", "The ground state's bands, in r²SCAN, touch or overlap only slightly, and that functional can close a real gap."]}, "run_times": {"this_property": ["The learned potential PET-OMat, relaxations and nudged elastic bands for a vacancy's hops, then single points of the smaller cell in MACE-MPA-0 (63 atoms, at least 2 paths, minima and saddles relaxed again with 255 atoms): 59 s on 16 vCPUs (Intel Xeon).", "The learned potential PET-OMat, finite-difference Hessian to precondition DFT's steps, 3 runs (63 atoms): 33 to 39 s each on 4 vCPUs (AMD EPYC), summing to 1.8 min.", "r²SCAN single point, 7 runs (63 atoms, 96 k-points, spin-polarised): 3.4 to 4.5 min each on 16 vCPUs (AMD EPYC), summing to 28 min.", "Together these used 7.9 vCPU-hours."]}}